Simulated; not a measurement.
{"formula": "Ba4La2RuSbO12", "space_group": "C2/m", "property": "vacancy", "of": {"defect": "Ru vacancy", "charge": 0}, "method": {"name": "r²SCAN supercell, relaxed in a fixed cell", "program": "dft", "known_error": "In 25 pure metals the vacancy's energy was 0.3 eV from the measured one on average and up to 1.1 eV off, and five vacancies other than O's in compounds with a gap were 0.2 to 1.1 eV too low; no alloy or metallic compound was checked, and of magnetic compounds only two oxides, whose O vacancies were 0.3 and 0.9 eV too high."}, "notes": ["It is in an antiferromagnetic supercell of 80 atoms that repeats every 10.6 Å.", "In the compound the chemical potential of Ru is at most its element's, and wherever it is lower, the vacancy costs less by as much.", "Only the neutral defect was calculated, though in a crystal with a gap a charged one may cost less.", "The values leave out spin–orbit coupling.", "The remaining notes are on the crystal's structure and ground state.", "The magnetic orders were compared without spin–orbit coupling, which is strong on Ru, and can change which is lowest.", "r²SCAN can choose the wrong magnetic order, or give one to a crystal that really has none."], "caution": "Some of these results are doubtful; see the notes after them.", "values": {"formation_energy_with_its_atom_put_in_its_element_eV": 9.54, "the_same_with_no_atom_moved_eV": 12.07, "element_as": "hcp Ru (space group P6_3/mmc)", "change_of_net_moment_muB": 2.0}, "structure": {"cell": {"a": 10.494, "b": 6.062, "c": 10.58, "beta": 108.97}, "sites": [["Ba", "4i", 0.1222, 0, 0.371], ["Ba", "4i", 0.3707, 0, 0.1155], ["La", "4i", 0.2511, 0, 0.7482], ["Ru", "2a", 0, 0, 0], ["Sb", "2d", 0, 0.5, 0.5], ["O", "4i", 0.0932, 0, 0.8659], ["O", "4i", 0.4212, 0, 0.6479], ["O", "8j", 0.1245, 0.2279, 0.1009], ["O", "8j", 0.131, 0.2678, 0.5952]], "relaxed_in": "r²SCAN", "starting_structure": "a calculated one from the Materials Project"}, "ground_state": {"method": "r²SCAN", "program": "dft", "energy_above_hull_meV_per_atom": 0, "magnetic_order": "antiferromagnetic"}, "notes_on_the_results": {"notes": ["Relaxing moves the nearest atoms: 6 O by between 0.08 Å inwards and 0.33 Å outwards. That counts only the distance from the site, and the whole move is up to 1.00 Å. The distances that shorten by 0.4 Å or more, to under 3.6 Å, are 1 Ba–O from 3.18 to 2.57 Å, 3 Ba–O from 3.20 to 2.72 Å, 1 O–O from 2.77 to 1.33 Å, 1 Ba–O from 3.37 to 2.94 Å, 1 O–O from 2.76 to 1.46 Å and 1 O–O from 3.88 to 3.46 Å. One further Ba atom moves by 0.6 Å.", "The crystal's gap in r²SCAN is 1.54 eV, and the vacancy leaves 1.0 empty states in it, about 0.6 eV above the valence band. Its filled levels lie up to about 0.2 eV above the valence band.", "Many real oxides, nitrides and halides trap a hole on one or two anions beside a cation's vacancy, and a functional without exact exchange tends to spread it. So such a vacancy's empty levels may lie much deeper in the gap, and nothing here shows that it is a shallow acceptor.", "A learned potential (PET-OMat) gave DFT its first guess. It also pushed the atoms around this vacancy to look for other minima, and the lowest that it reached in that way led DFT to a higher form. Eight further starting structures for DFT had a new bond or two between the vacancy's anions, or one anion moved into the empty site. One of the first kind gave the lowest form. Also relaxed: the same site from a starting structure with bonded anions, 0.60 eV higher (its largest move is O's 0.90 Å, its shortest new contact is O–O at 1.42 Å and its highest filled level lies about 0.4 eV above the valence band); the same site from a starting structure with an anion in the empty site, 0.69 eV higher (its largest move is O's 2.06 Å and its shortest new contact is O–O at 1.41 Å); the same site from a starting structure with bonded anions, 0.84 eV higher (its largest move is O's 0.88 Å and its shortest new contact is O–O at 1.33 Å); the same site from a starting structure with bonded anions, 0.88 eV higher; the same site from a pushed guess, 0.94 eV higher; the same site from its first guess, 1.86 eV higher.", "The remaining notes are on the crystal's structure and ground state.", "The crystal's relaxation began in space group P-1 with 20 atoms in the primitive cell, and ended within 0.03 Å of the higher symmetry of space group C2/m.", "A non-collinear magnetic order, of which none was calculated, is likely to be lower.", "Without a U, the gap in r²SCAN of a compound with moments on an open d shell can be several times too narrow."]}, "run_times": {"this_property": ["The learned potential PET-OMat, relaxations of a supercell with a vacancy (79 atoms, 1 defect position): 82 s on 16 vCPUs (AMD EPYC).", "r²SCAN relaxation in a fixed cell, 11 runs (8 k-points, spin-polarised): from 88 s (80 atoms, 6 steps) to 5.9 min (79 atoms, 18 steps) on 16 vCPUs (AMD EPYC), summing to 36 min.", "r²SCAN single point, 6 runs (spin-polarised): from 16 s (40 atoms, 16 k-points) to 2.0 min (79 atoms, 18 k-points) on 16 vCPUs (AMD EPYC), summing to 5.4 min.", "Together these used 12 vCPU-hours.", "Its runs, timed or not, include those on the perfect crystal, but not any shared ones behind its element's energy."]}}